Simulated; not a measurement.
{"formula": "C12H14N2O2S2", "space_group": "P-1", "property": "electric field gradients and quadrupole couplings", "method": {"name": "r²SCAN+rVV10", "program": "dft", "known_error": "In our tests on 74 crystals, 83 quadrupole couplings of various elements lay typically 10% from the measured ones, and within 25% four times in five, though small ones can be far off."}, "notes": ["The gradients are for atoms at rest. Vzz is the tensor's principal value of largest size. A coupling is the size of eQVzz/h, for the isotope's tabulated quadrupole moment Q (Stone, IAEA, INDC(NDS)-0833, 2021). A site's number counts its element's sites in the structure's order.", "Our tests had no ²H, and no ¹⁴N in a molecule. Where water or a CH₃, NH₃ or NH₄ group turns, a measured coupling is an average, and can be far smaller.", "The remaining notes are on the crystal's structure and ground state.", "In a crystal of molecules, the gap in r²SCAN+rVV10 was typically 35 to 45% narrower than by G₀W₀ in our tests."], "caution": "Some of these results are doubtful; see the notes after them.", "values": {"sites": {"C1": {"Vzz_1e21_V_per_m2": 4.94, "asymmetry": 0.0}, "C2": {"Vzz_1e21_V_per_m2": 0.85, "asymmetry": 0.37}, "C3": {"Vzz_1e21_V_per_m2": -3.16, "asymmetry": 0.9}, "C4": {"Vzz_1e21_V_per_m2": 2.17, "asymmetry": 0.06}, "C5": {"Vzz_1e21_V_per_m2": 2.22, "asymmetry": 0.16}, "C6": {"Vzz_1e21_V_per_m2": 2.99, "asymmetry": 0.57}, "C7": {"Vzz_1e21_V_per_m2": -1.95, "asymmetry": 0.73}, "C8": {"Vzz_1e21_V_per_m2": 0.53, "asymmetry": 0.44}, "C9": {"Vzz_1e21_V_per_m2": -2.41, "asymmetry": 0.19}, "C10": {"Vzz_1e21_V_per_m2": 2.51, "asymmetry": 0.65}, "C11": {"Vzz_1e21_V_per_m2": -3.26, "asymmetry": 0.68}, "C12": {"Vzz_1e21_V_per_m2": 1.39, "asymmetry": 0.65}, "H1": {"Vzz_1e21_V_per_m2": 2.79, "asymmetry": 0.03, "isotope": "2H", "quadrupole_coupling_size_MHz": 0.193, "highest_NQR_line_MHz": 0.146}, "H2": {"Vzz_1e21_V_per_m2": 2.69, "asymmetry": 0.07, "isotope": "2H", "quadrupole_coupling_size_MHz": 0.186, "highest_NQR_line_MHz": 0.143}, "H3": {"Vzz_1e21_V_per_m2": 2.69, "asymmetry": 0.07, "isotope": "2H", "quadrupole_coupling_size_MHz": 0.186, "highest_NQR_line_MHz": 0.143}, "H4": {"Vzz_1e21_V_per_m2": 2.92, "asymmetry": 0.06, "isotope": "2H", "quadrupole_coupling_size_MHz": 0.202, "highest_NQR_line_MHz": 0.155}, "H5": {"Vzz_1e21_V_per_m2": 2.55, "asymmetry": 0.03, "isotope": "2H", "quadrupole_coupling_size_MHz": 0.176, "highest_NQR_line_MHz": 0.133}, "H6": {"Vzz_1e21_V_per_m2": 2.83, "asymmetry": 0.04, "isotope": "2H", "quadrupole_coupling_size_MHz": 0.195, "highest_NQR_line_MHz": 0.148}, "H7": {"Vzz_1e21_V_per_m2": 2.75, "asymmetry": 0.03, "isotope": "2H", "quadrupole_coupling_size_MHz": 0.19, "highest_NQR_line_MHz": 0.144}, "H8": {"Vzz_1e21_V_per_m2": 2.93, "asymmetry": 0.06, "isotope": "2H", "quadrupole_coupling_size_MHz": 0.203, "highest_NQR_line_MHz": 0.155}, "H9": {"Vzz_1e21_V_per_m2": 3.04, "asymmetry": 0.19, "isotope": "2H", "quadrupole_coupling_size_MHz": 0.21, "highest_NQR_line_MHz": 0.168}, "H10": {"Vzz_1e21_V_per_m2": 3.07, "asymmetry": 0.19, "isotope": "2H", "quadrupole_coupling_size_MHz": 0.212, "highest_NQR_line_MHz": 0.169}, "H11": {"Vzz_1e21_V_per_m2": 2.72, "asymmetry": 0.06, "isotope": "2H", "quadrupole_coupling_size_MHz": 0.188, "highest_NQR_line_MHz": 0.144}, "H12": {"Vzz_1e21_V_per_m2": 2.95, "asymmetry": 0.07, "isotope": "2H", "quadrupole_coupling_size_MHz": 0.204, "highest_NQR_line_MHz": 0.157}, "H13": {"Vzz_1e21_V_per_m2": 2.76, "asymmetry": 0.04, "isotope": "2H", "quadrupole_coupling_size_MHz": 0.191, "highest_NQR_line_MHz": 0.145}, "H14": {"Vzz_1e21_V_per_m2": 2.82, "asymmetry": 0.04, "isotope": "2H", "quadrupole_coupling_size_MHz": 0.195, "highest_NQR_line_MHz": 0.148}, "O1": {"Vzz_1e21_V_per_m2": -14.5, "asymmetry": 0.25, "isotope": "17O", "quadrupole_coupling_size_MHz": 8.99, "highest_NQR_line_MHz": 2.66}, "O2": {"Vzz_1e21_V_per_m2": 15.5, "asymmetry": 0.35, "isotope": "17O", "quadrupole_coupling_size_MHz": 9.57, "highest_NQR_line_MHz": 2.8}, "N1": {"Vzz_1e21_V_per_m2": -7.41, "asymmetry": 0.36, "Vzz_axis": "at 82° to the line to its nearest atom, an H", "isotope": "14N", "quadrupole_coupling_size_MHz": 3.66, "highest_NQR_line_MHz": 3.08}, "N2": {"Vzz_1e21_V_per_m2": -6.74, "asymmetry": 0.43, "Vzz_axis": "at 85° to the line to its nearest atom, an H", "isotope": "14N", "quadrupole_coupling_size_MHz": 3.33, "highest_NQR_line_MHz": 2.86}, "S1": {"Vzz_1e21_V_per_m2": 20.8, "asymmetry": 0.62, "isotope": "33S", "quadrupole_coupling_size_MHz": 35.0, "highest_NQR_line_MHz": 18.6}, "S2": {"Vzz_1e21_V_per_m2": 15.7, "asymmetry": 0.47, "isotope": "33S", "quadrupole_coupling_size_MHz": 26.3, "highest_NQR_line_MHz": 13.6}}}, "structure": {"cell": {"a": 7.213, "b": 8.005, "c": 11.016, "alpha": 93.04, "beta": 94.95, "gamma": 101.7}, "sites": [["C", "2i", 0.0034, 0.3122, 0.3751], ["C", "2i", 0.0912, 0.3966, 0.2692], ["C", "2i", 0.1145, 0.2095, 0.5603], ["C", "2i", 0.1843, 0.364, 0.9458], ["C", "2i", 0.2445, 0.537, 0.9915], ["C", "2i", 0.2418, 0.1596, 0.77], ["C", "2i", 0.2567, 0.3301, 0.8383], ["C", "2i", 0.2766, 0.1802, 0.6382], ["C", "2i", 0.3615, 0.6322, 0.9181], ["C", "2i", 0.4435, 0.9187, 0.2031], ["C", "2i", 0.4546, 0.1855, 0.6043], ["C", "2i", 0.4756, 0.7736, 0.5165], ["H", "2i", 0.0201, 0.5826, 0.7981], ["H", "2i", 0.0785, 0.6089, 0.5771], ["H", "2i", 0.0897, 0.8123, 0.6522], ["H", "2i", 0.0909, 0.2674, 0.9898], ["H", "2i", 0.0994, 0.0832, 0.7766], ["H", "2i", 0.1833, 0.5202, 0.2995], ["H", "2i", 0.1757, 0.3164, 0.2256], ["H", "2i", 0.2019, 0.5903, 0.0743], ["H", "2i", 0.2743, 0.8465, 0.3377], ["H", "2i", 0.3551, 0.0273, 0.9122], ["H", "2i", 0.3504, 0.8269, 0.5287], ["H", "2i", 0.4304, 0.7656, 0.9305], ["H", "2i", 0.4343, 0.6346, 0.5201], ["H", "2i", 0.4147, 0.1807, 0.4085], ["O", "2i", 0.0501, 0.8291, 0.4137], ["O", "2i", 0.1595, 0.2864, 0.4591], ["N", "2i", 0.3792, 0.0664, 0.827], ["N", "2i", 0.4072, 0.8495, 0.3116], ["S", "2i", 0.2713, 0.988, 0.1194], ["S", "2i", 0.3983, 0.5123, 0.793]], "relaxed_in": "r²SCAN+rVV10", "starting_structure": "a measured one from the Crystallography Open Database"}, "ground_state": {"method": "r²SCAN+rVV10", "program": "dft", "energy_above_hull_meV_per_atom": 181, "magnetic_order": "none"}, "notes_on_the_results": {"notes": ["By Löwdin's projections, N1's p orbital along the axis of Vzz holds 1.58 electrons, and the two across it 1.23 each on average; N2's p orbital along the axis of Vzz holds 1.57 electrons, and the two across it 1.24 each on average. These counts move charge from anions to cations, so they compare only between sites with like neighbours, and to about 0.03 electron. In our tests such counts followed large changes of a gradient, but not always those of about 10%.", "Where the asymmetry is near 1, Vzz's sign and axis say little.", "The remaining notes are on the crystal's structure and ground state.", "Its volume ends 7% smaller than in the measured structure from which it began. The calculation leaves out thermal and zero-point expansion.", "Another structure of this formula, in space group P-1 too, made of separate C₆H₇ONS molecules, lies 29 meV per atom below the crystal."]}, "run_times": {"this_property": ["r²SCAN+rVV10 single point with electric field gradients (64 atoms, 75 k-points): 23 s on 16 vCPUs (AMD EPYC).", "r²SCAN+rVV10 single point (64 atoms, 75 k-points): 40 s on 16 vCPUs (AMD EPYC).", "Together these used 17 vCPU-minutes."]}}